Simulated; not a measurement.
{"formula": "Ba2CaTeO6", "space_group": "Fm-3m", "property": "point defect", "of": {"defect": "La on Ba's site"}, "method": {"name": "HSE06 supercell at one k-point, with the atoms held where r²SCAN left them after a search in PBEsol, and corrected for its size", "program": "VASP 6.6.1, with our DFT code for the band gap and the permittivities, and pydefect 0.10.1 for the correction", "known_error": "Twenty donors' levels were 0.13 eV from measured ones on average, but the eight deeper than 0.1 eV were 0.3 off and the worst 1.2."}, "notes": ["Charges from +1 to −1 were calculated, in a supercell of 60 atoms whose images lie 10.3 Å apart. There, at one mean-value k-point, away from Γ, VASP relaxed ten defect structures with PBEsol, and then, with r²SCAN, the best at each charge that the defect held. A relaxation stops, often at its first step in the second functional, once it is predicted to gain under 4 meV more in the first or 8 meV in the second, and that gain is counted. One that runs out of steps may have up to 50 meV left. The size correction (after Kumagai and Oba) uses a static permittivity of 17.1.", "This La has its usual valence at a charge of +1, so at −1 the last electrons may be trapped on the host's atoms beside it. Only the nearest neighbours are listed, so longer bonds may be left out.", "The remaining notes are on the crystal's structure and ground state.", "The gap in r²SCAN is typically 20 to 30% too narrow, by our tests."], "caution": "Some of these results are doubtful; see the notes after them.", "structure": {"cell": {"a": 8.409}, "sites": [["Ba", "8c", 0.25, 0.25, 0.25], ["Ca", "4a", 0, 0, 0], ["Te", "4b", 0.5, 0.5, 0.5], ["O", "24e", 0.2705, 0, 0]], "relaxed_in": "r²SCAN", "starting_structure": "a calculated one from the Materials Project"}, "values": {"host_band_gap_eV": 5.22, "stable_charges": null, "transition_levels": [{"charges": "+1/-1", "above_valence_band_eV": null, "below_conduction_band_eV": null}]}, "ground_state": {"method": "r²SCAN", "program": "our DFT code", "energy_above_hull_meV_per_atom": 0, "magnetic_order": "none"}, "notes_on_the_results": {"notes": ["VASP then ran HSE06 on three of the defect's structures and on the perfect cell, with the atoms held. Those are the states that were stable in r²SCAN or might become so, with any other spin that lay lowest in PBEsol but that neither of the two could hold, and the hybrid hasn't tested any other charge. The valence-band top is the perfect cell's highest level, moved by r²SCAN's step from its k-point to the true top, and the gap of 5.2 eV is HSE06's by our DFT code. These values leave out spin–orbit coupling, which hardly changes the ground state's gap.", "The study in r²SCAN has these doubts. At a charge of −1, but for the move of the conduction-band bottom to HSE06's, electrons are bound hardly more deeply than in the perfect crystal, if at all, and may lie on the host. So that charge isn't counted. Whether a charge more negative than +1 is stable isn't known, since that turns on an energy that this method can't give. The hybrid ran only on its structures, so a level beside a charge of −1 isn't settled here either.", "As the Fermi level rises through the gap, the defect's charge seems to go from +1 to −1. (+1/−1) isn't settled, and came out 4.06 eV above the valence-band top and 1.16 eV below the conduction-band bottom. It takes more than one electron at once (negative U), and there the charge 0 lies 0.33 eV higher.", "Counting from the valence-band top, the study from r²SCAN's energies, in the same gap, has (+1/−1) at 4.19 eV. Not all of that study's levels are settled.", "At a charge of +1, it has 12 O at 2.80 to 2.91 Å, where Ba had 12 O at 2.98 Å. At a charge of −1, it has 8 O at 2.16 to 3.05 Å, where Ba had 12 O at 2.98 Å (of which 4 O are now 3.19 to 3.27 Å away), and one O atom has moved 0.9 Å towards the defect's site.", "Where La has a partly filled d or f shell, its levels are less sure, since its structures and spins come from semilocal functionals, and a hybrid too can misplace such a shell. Not every starting structure settled in the search for a distortion that traps an electron at a charge of +1, so a lower state at a charge of 0 may have been missed.", "HSE06 often makes so wide a gap too narrow, by a few tenths of an eV or, in the widest, by over 2 eV, so levels may lie further from one edge or both than is given, and one just inside the true gap may be missed."]}, "run_times": {"this_property": ["Our DFT code, HSE06 single point with band energies (10 atoms, 4×4×4 k-mesh, bands at 1 k-point): 30 s on 16 vCPUs (AMD EPYC).", "Our DFT code, r²SCAN single point with band energies (10 atoms, 5×5×5 k-mesh, bands at 4 k-points): 4 s on 4 vCPUs (AMD EPYC).", "Our DFT code, r²SCAN DFPT Γ-point phonons, permittivity and Born charges with their ground state (10 atoms, 4×4×4 k-mesh, further k-points of its own for the field's response): 63 s on 4 vCPUs (Intel Xeon Platinum 8488C).", "pydefect, finite-size charge corrections, 16 runs: 2 to 4 s each on 4 vCPUs, summing to 34 s.", "Its runs, timed or not, include those on the perfect crystal, and the semilocal search for the defect's structures."]}}